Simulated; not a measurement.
{"formula": "Zn2Mn3O8", "space_group": "P6_3mc", "property": "band gap and magnetic moments under pressure", "method": {"name": "r²SCAN+U (U = 1.7 eV on Mn), from cells of slightly less and more volume with the shape and atoms relaxed, at 0 K", "program": "dft", "known_error": "In our tests of r²SCAN on nine mostly stiff crystals without moments, the gap's dE/d ln V was on average 1.0 eV from the measured one and its dE/dP 7 meV per GPa, though a soft crystal's error per GPa can be many times that, and those tests say nothing of a magnet's slopes."}, "notes": ["The remaining notes are on the crystal's structure and ground state.", "In our tests on oxides, the gap in r²SCAN with a U missed measured ones by 0.5 eV on average, and was about as often too wide as too narrow.", "r²SCAN+U can choose the wrong magnetic order, or give one to a crystal that really has none."], "caution": "The crystal's structure or ground state is in some doubt; see the notes after the results.", "values": {"gap_slope_with_pressure_meV_per_GPa": 6.9, "gap_slope_with_log_volume_eV": -1.12, "least_direct_gap_slope_with_log_volume_eV": -1.73, "log_moment_slope_with_log_volume": 0.41, "hydrostatic_bulk_modulus_GPa": 163}, "structure": {"cell": {"a": 5.756, "c": 9.234}, "sites": [["Zn", "2b", "1/3", "2/3", 0], ["Zn", "2b", "1/3", "2/3", 0.3861], ["Mn", "6c", 0.1636, 0.8364, 0.6742], ["O", "2a", 0, 0, 0.0688], ["O", "2b", "1/3", "2/3", 0.7821], ["O", "6c", 0.158, 0.842, 0.2768], ["O", "6c", 0.482, 0.518, 0.5561]], "relaxed_in": "r²SCAN+U (U = 1.7 eV on Mn)", "starting_structure": "a calculated one from the Materials Project"}, "ground_state": {"method": "r²SCAN+U", "program": "dft", "energy_above_hull_meV_per_atom": 14, "band_gap_eV": 1.53, "magnetic_order": "ferromagnetic"}, "notes_on_the_results": {"notes": ["With 2% less and more volume (steps of 0.02 in ln V), and the shape and atoms relaxed, in the same magnetic order, the pressure changes by +3.42 and −3.12 GPa, which is a bulk modulus of 163 GPa. Each 1% of volume changes a by 0.22% and c by 0.56%.", "The r²SCAN+U gap changes by +22 meV when squeezed and by −23 meV when stretched, so dE/d ln V is −1.12 eV and dE/dP is 6.9 meV per GPa.", "The least direct gap changes by +33 meV when squeezed and by −36 meV when stretched, so its dE/d ln V is −1.73 eV and its dE/dP is 10.6 meV per GPa.", "The integral of the spin density's size, which is 0.76 μB per atom, changes by −0.79% when squeezed and by +0.84% when stretched, so d ln m/d ln V is 0.41. The net moment doesn't change.", "The remaining notes are on the crystal's structure and ground state.", "The crystal lies 14 meV per atom above another structure of this formula, one built by analogy with a form of Co₂Mn₃O₈, in space group Pmn2_1."]}, "run_times": {"this_property": ["r²SCAN+U relaxation in a fixed cell, 5 runs (26 atoms, 196 k-points, spin-polarised): from 35 s (3 steps) to 53 s (2 steps) on 16 vCPUs, summing to 3.7 min.", "r²SCAN+U single point with band energies, 3 runs (26 atoms, 196 k-points, spin-polarised): from 32 s (bands at 31 k-points) to 34 s (bands at 35 k-points) on 16 vCPUs (Intel Xeon), summing to 99 s.", "Together these used 86 vCPU-minutes."]}}